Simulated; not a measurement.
{"formula": "Sr2GaRuO6", "space_group": "C2/m", "property": "relaxed structure and formation energy", "method": {"name": "r²SCAN", "program": "dft", "known_error": "On oxides and halides in our tests, it missed measured formation enthalpies by 0.07 eV per atom and volumes by 1% on average. Its competing phases and elements may have used one too. Put on one zero, their energies agreed within 0.13 meV per atom in nine of ten, but about one magnetic run in fifty ended in another state."}, "notes": ["A learned potential took the relaxation's first steps, and DFT finished it. No distortion of lower symmetry was looked for, except any that an order of spins or orbitals brings, so the crystal may be unstable against one.", "The hull is built from a list of measured and predicted phases of these elements, in the same method. Most of those were relaxed by a learned potential and then loosely by DFT, which in a few left the potential's cell as it was.", "In our tests the cohesive energies of 22 transition metals missed by 0.4 eV per atom on average, and a compound carries its elements' errors in proportion.", "A label such as O1 counts that element's sites, in the structure's order.", "Its gap is called direct or indirect in the zone of the magnetic cell, which is twice as large as the crystal's primitive cell and folds its bands.", "The calculation leaves out spin–orbit coupling, which is strong on Ru, and can change or remove the moments, and with them the order and any gap.", "r²SCAN can choose the wrong magnetic order, or give one to a crystal that really has none."], "caution": "Some of these results are doubtful; see the notes after them.", "structure": {"cell": {"a": 9.542, "b": 5.508, "c": 5.549, "beta": 125.51}, "sites": [["Sr", "4i", 0.2501, 0, 0.7487], ["Ga", "2a", 0, 0, 0], ["Ru", "2d", 0, 0.5, 0.5], ["O", "4i", 0.251, 0, 0.2065], ["O", "8j", 0.0231, 0.2513, 0.2749]], "relaxed_in": "r²SCAN", "before_relaxation": {"source": "a calculated one, made by putting other elements into a structure from the Materials Project or the Crystallography Open Database and relaxing it with the learned potential PET-OMat", "space_group": "C2/m", "cell": {"a": 9.646, "b": 5.57, "c": 5.616, "beta": 125.52}, "sites": [["Sr", "4i", 0.2501, 0, 0.7475], ["Ga", "2a", 0, 0, 0], ["Ru", "2d", 0, 0.5, 0.5], ["O", "4i", 0.2515, 0, 0.2003], ["O", "8j", 0.0269, 0.2518, 0.2796]]}}, "values": {"formation_energy_eV_per_atom": -2.293, "energy_above_hull_meV_per_atom": 0, "cohesive_energy_eV_per_atom": 5.27, "band_gap_eV": 0.97, "gap_is_direct": false, "least_direct_gap_eV": 1.24, "density_g_per_cm3": 6.18, "volume_Å3_per_atom": 11.87, "magnetic_order": "antiferromagnetic", "kind_of_order_is_decided_in_this_method": true, "net_moment_μB_per_formula_unit": 0.0, "dimensions_of_bonding": 3, "is_polar": false, "nearest_neighbours_Å": {"Ru–O": 1.95, "Ga–O": 1.96, "Sr–O": 2.54}, "neighbours": {"Sr": "12 O at 2.54 to 3.01 Å [SrO₁₂ cuboctahedron]", "Ga": "6 O (2 at 1.96 and 4 at 1.97 Å) [GaO₆ octahedron]", "Ru": "6 O at 1.95 Å [RuO₆ octahedron]", "O1": "1 Ru at 1.95 Å, 1 Ga at 1.96 Å (Ru–O–Ga 165°) and 4 Sr (1 at 2.54, 2 at 2.77 and 1 at 3.01 Å)", "O2": "1 Ru at 1.95 Å, 1 Ga at 1.97 Å (Ru–O–Ga 170°) and 4 Sr (2 at 2.63 and 2 at 2.89 Å)"}, "shortest_distances_of_other_pairs_Å": {"Sr–Ga": 3.37, "Sr–Ru": 3.37, "Sr–Sr": 3.88, "Ga–Ru": 3.88}, "lowest_mixture_of_other_formulas": [{"formula": "Sr5Ru4O15", "space_group": "P-3c1", "share_of_atoms": 0.4, "formation_energy_eV_per_atom": -2.084, "structure_is_by_analogy": true}, {"formula": "SrGa2O4", "space_group": "P2_1/c", "share_of_atoms": 0.35, "formation_energy_eV_per_atom": -2.46, "structure_is_from": "the Materials Project"}, {"formula": "Sr4Ru2O9", "space_group": "P321", "share_of_atoms": 0.25, "formation_energy_eV_per_atom": -2.319, "structure_is_from": "the Materials Project"}], "energy_above_that_mixture_meV_per_atom": -18}, "notes_on_the_results": {"notes": ["Through its 12 O, Sr shares faces with 6 Sr, 4 Ga and 4 Ru, and corners with 12 Sr. Through its 6 O, Ga shares faces with 8 Sr, and corners with 6 Ru. Through its 6 O, Ru shares faces with 8 Sr, and corners with 6 Ga.", "The formation energy is relative to fcc Sr (ferromagnetic in r²SCAN, unlike the real metal; the moments lower that metal by about 8 meV per Sr atom), α-Ga, hcp Ru and O₂ molecules.", "Another structure of this formula, one from our own calculations in space group I4/m, lies 1 meV per atom below the crystal, which counts as a tie, and has nearly the same volume.", "Without a U, the gap in r²SCAN of a compound with moments on an open d shell can be several times too narrow."]}, "run_times": {"relaxation_and_ground_state": ["The learned potential PET-MAD, first guess at the structure, which DFT may not use (10 atoms): 12 s on 4 vCPUs (AMD EPYC).", "r²SCAN single point, 6 runs (10 atoms): from 9 s (144 k-points, light settings) to 16 s (216 k-points, spin-polarised, light settings) on 4 vCPUs (AMD EPYC), summing to 76 s.", "r²SCAN single point, 9 runs (spin-polarised): from 8 s (20 atoms, 72 k-points, light settings) to 27 s (20 atoms, 150 k-points) on 16 vCPUs (AMD EPYC), summing to 1.9 min.", "r²SCAN relaxation (10 atoms, 144 k-points, spin-polarised, 6 steps): 12 s on 16 vCPUs (AMD EPYC).", "r²SCAN single point with band energies, 2 runs (20 atoms, 150 k-points, spin-polarised): 29 s (bands at 75 k-points) and 46 s (bands at 275 k-points) on 16 vCPUs (AMD EPYC).", "Together these used 59 vCPU-minutes."]}}